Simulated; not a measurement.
{"formula": "Cs2LiAlP2", "space_group": "Ibam", "property": "band gap", "method": {"name": "HSE06, without phonons or spin–orbit coupling, but for the values that name the coupling", "program": "dft", "known_error": "In our tests on 150 semiconductors to which it gave 1 to 4 eV, HSE06 missed the measured gap by 0.3 eV on average, and was up to about 1 eV too narrow in ionic ones."}, "notes": ["HSE06's band edges were sought on its k-mesh, at points where the ground state's bands lie at or near their edges, and where its own levels pointed to a narrower gap. So a place that symmetry doesn't fix is usually taken from those bands, and is only rough.", "Coordinates of k are in the reciprocal axes of the conventional cell."], "structure": {"cell": {"a": 6.274, "b": 16.487, "c": 6.168}, "sites": [["Cs", "8j", 0.2243, 0.1748, 0], ["Li", "4a", 0, 0, 0.25], ["Al", "4b", 0.5, 0, 0.25], ["P", "8j", 0.2186, 0.4229, 0]], "relaxed_in": "r²SCAN+rVV10", "starting_structure": "a calculated one, made by putting other elements into a structure from the Materials Project or the Crystallography Open Database and relaxing it with the learned potential PET-OMat"}, "values": {"band_gap_eV": 2.24, "gap_type": "indirect", "valence_top_at": "near k = (0.5, 0, 0)", "conduction_bottom_at": "Γ", "least_direct_gap_eV": 2.43, "least_direct_gap_at": "Γ", "band_gap_with_spin_orbit_eV": 2.24}, "ground_state": {"method": "r²SCAN+rVV10", "program": "dft", "energy_above_hull_meV_per_atom": 0, "band_gap_eV": 1.76, "magnetic_order": "none"}, "notes_on_the_results": {"notes": ["Spin–orbit coupling doesn't change the gap in r²SCAN on this structure, and so is taken not to change HSE06's."]}, "run_times": {"this_property": ["HSE06 single point with band energies (12 atoms, 32 k-points, bands at 5 k-points): 10 s on 16 vCPUs (AMD EPYC).", "r²SCAN single point, 2 runs (12 atoms): 8 s (32 k-points) and 13 s (120 k-points) on 4 vCPUs (Intel Xeon).", "r²SCAN single point with band energies (12 atoms, 32 k-points, bands at 60 k-points): 7 s on 16 vCPUs (AMD EPYC).", "r²SCAN single point with band energies (12 atoms, 32 k-points, bands at 11 k-points): 11 s on 4 vCPUs (Intel Xeon).", "r²SCAN+SOC single point with band energies (12 atoms, 32 k-points, with a search for the band edges over many further k-points): 9 s on 16 vCPUs (AMD EPYC).", "Together these used 9.1 vCPU-minutes.", "Of these, the runs added for a study of the band edges with spin–orbit coupling (methods run: r²SCAN, r²SCAN+SOC) used 6.4 vCPU-minutes.", "A calculation may also rest on runs that weren't added for it."]}}